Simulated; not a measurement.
{"step": "NH2* → NH* + H*", "face": "Mo(111)", "about": "Part of a network of reactions for the thermal atomic layer deposition of Mo on itself. The slab was cut from the crystal at rev-vdW-DF2's lattice (a = 3.149 Å), and is 9.7 Å thick, with its lowest 50% of atoms held. In rev-vdW-DF2 its surface energy is 8% above that of the lowest face that was tried, (110). In rev-vdW-DF2's tests of this slab with Cl, CO and an adatom, a finer k-mesh than the energies' moved an energy of adsorption by up to 0.03 eV (1.5%), a wider cell (where the site was the same) by 0.010 eV (0.6%), and more held layers by 0.06 eV (3.7%), where the percentages are of those energies' mean size.", "method": "Plane-wave PAW DFT in our DFT code. rev-vdW-DF2 made the structures and vibrations, from starts that learned potentials proposed, and r²SCAN+rVV10, optB88-vdW and RPBE are single points on those structures. optB88-vdW is close kin to rev-vdW-DF2, so their agreement shows little, and RPBE has no dispersion, so it binds large fragments too weakly. A star marks what is adsorbed. Each fragment is alone in its cell on a clean face, where a film that grows is crowded and rough. Energies are electronic, with no zero-point energy unless they say so. The slab is Mo84, with its lowest 42 atoms held, in a cell of 1.20 nm² by 25 Å, with a dipole correction. Its k-mesh is 2×2 shifted for structures and 3×3 shifted for energies, which are extrapolated from a Gaussian smearing of 0.2 eV. Each energy had a search for lower electronic states. rev-vdW-DF2's also tested for a magnet, and the other methods have spin only where it found one. Wavenumbers are with the slab held still, so by the reduced mass the stretch of a bond to one of its atoms is too low, by up to about half where that atom is much the lighter. Reactants and products are each at their lowest found, and apart, from runs that aren't among those timed here. Atoms count as bonded within 1.22 times the sum of their covalent radii plus 0.1 Å, and hollows of different stacking aren't told apart.", "search": "The learned potential PET-MAD began 18 scans and 40 guesses with the bonds half made, and refined the lowest, which it also tried at 24 other places. Another learned potential climbed from 32 copies of the lowest tops. DFT tried 2 of the lowest paths, and a lower one may exist. Moves between sites and conformers are taken to be faster than the step. One calculator jumped between all these structures, which is the likely cause of any warning on its trajectory's energy.", "known_errors": ["Against 15 barriers of small molecules on Ru, Rh, Ir and NiAl, derived from measurements (three are those of functionals that match molecular beams, one of them RPBE), the mean absolute error was 0.41 eV (46% of the mean size) in rev-vdW-DF2, 0.50 (55%) in r²SCAN+rVV10, 0.35 (39%) in optB88-vdW and 0.16 (18%) in RPBE. On average rev-vdW-DF2 put the 7 from the gas 0.56 eV (77%) too low, the 5 splittings on the surface 0.29 eV (31%) too low and the 3 recombinations 0.28 eV (22%) too high. In rev-vdW-DF2, 29 differences between them of over 0.2 eV (0.87 on average) were 58% off, and 86% had the right sign. So rev-vdW-DF2 missed our pass mark (0.2 eV and 25%, with differences under 50% off and 85% right in sign). RPBE met it. Trends between faces are barely tested. No measured case had a halogen, a precursor or a large ligand, or was on Mo or a silicide.", "A random 162 steps were searched again on PET-MAD alone, about three times as hard and from another seed. In rev-vdW-DF2 its top was over 0.1 eV lower (about 14% of a typical barrier) in 24, and that much higher in 11. Only 10 of the lower ones were converged saddles that lead to the products, and those were at most 0.5 eV lower.", "As a test of the program alone, VASP made r²SCAN+rVV10 single points on the same structures for 1099 steps of smaller fragments without spin. Its barriers differed from our DFT code's by a mean 0.004 eV (0.6% of their mean size), and by at most 0.03."], "outcome": "The top is a saddle that was converged on DFT's forces, with a negative curvature along its mode. DFT relaxations from its two sides gave the structures before and after it. Those could stop at 0.05 eV/Å, so either may be a shelf and no true minimum.", "top_above_the_reactants_eV": {"rev-vdW-DF2": 1.0, "r²SCAN+rVV10": 1.1, "optB88-vdW": 1.07, "RPBE": 1.14, "range": "0.14 eV, 13% of their mean size (0.10 eV without RPBE)"}, "reaction_energy_eV": {"rev-vdW-DF2": -0.28, "r²SCAN+rVV10": -0.28, "optB88-vdW": -0.22, "RPBE": -0.03, "range": "0.25 eV, 123% of their mean size (0.06 eV without RPBE)", "signs": "too near zero to tell"}, "rates": {"about": "By transition-state theory, at kT/h over the highest in free energy of the top and the two sides, with no tunnelling, diffusion or count of equivalent paths. Where two fragments meet, a constant is per site, and is to be multiplied by both coverages. The adsorbate's atoms vibrate harmonically on a rigid slab, with imaginary modes and those under 50 cm⁻¹ raised to that, which understates the entropy of what is loosely bound.", "°C": [200, 300, 400], "forward": {"rev-vdW-DF2_zero_point_change_to_the_top_eV": -0.22, "rev-vdW-DF2_prefactor_over_the_top_at_300_°C_per_s": "4.2e+12", "log10_rate_constant_per_s": {"rev-vdW-DF2": [4.3, 5.8, 6.8], "r²SCAN+rVV10": [3.2, 4.9, 6.1], "optB88-vdW": [3.4, 5.1, 6.3], "RPBE": [2.8, 4.5, 5.8], "range": [1.5, 1.3, 1.0], "range_without_RPBE": [1.1, 0.9, 0.7]}}, "backward": {"rev-vdW-DF2_zero_point_change_to_the_top_eV": -0.06, "rev-vdW-DF2_prefactor_over_the_top_at_300_°C_per_s": "8.7e+12", "log10_rate_constant_per_s": {"rev-vdW-DF2": [-0.1, 2.2, 3.9], "r²SCAN+rVV10": [-1.2, 1.3, 3.1], "optB88-vdW": [-0.3, 2.0, 3.7], "RPBE": [1.1, 3.2, 4.7], "range": [2.3, 1.9, 1.6], "range_without_RPBE": [1.1, 0.9, 0.8]}}}, "in_rev-vdW-DF2": {"apart": {"NH2*": "N to 2 Mo", "H*": "H to 2 Mo", "NH*": "N to 4 Mo"}, "along_the_path": {"before": {"eV_against_the_top_on_the_structures_mesh": -0.99, "parting_N1–H3_Å": 1.02, "bonded": "N to 2 Mo"}, "top": {"eV_against_the_top_on_the_structures_mesh": 0.0, "parting_N1–H3_Å": 1.5, "bonded": "N to 3 Mo; H to 1 Mo"}, "after": {"eV_against_the_top_on_the_structures_mesh": -1.03, "parting_N1–H3_Å": 2.81, "bonded": "N to 3 Mo; H to 1 Mo"}}, "at_the_top": {"bonds_to_the_slab_Å": {"N1–Mo(s)": [2.15, 2.21, 2.28], "H3–Mo(s)": [1.98]}, "own_bonds_Å": {"N1–H2": 1.03}, "bader_charge_e": -0.94, "bader_charges_e": {"N1": -1.23, "H2": 0.34, "H3": -0.05}, "work_function_eV": {"clean": 4.27, "with_it": 4.09}, "d_band_centre_of_the_bonded_atoms_when_clean_eV": -0.13, "largest_move_of_a_slab_atom_Å": 0.25, "wavenumbers_cm-1": "1384i 236 311 466 564 701 801 1072 3261", "structure_Å": "N1 0.00 0.00 0.99; H2 -0.20 0.11 2.00; H3 1.41 0.36 0.62; Mo(s) -1.30 0.25 -0.69; Mo(s) 0.49 2.02 0.05; Mo(s) -0.24 -1.99 0.07"}}, "run_times": ["a search for a fragment's poses with the learned potential PET-MAD (87 atoms): 112 s on 16 vCPUs (Intel Xeon).", "a search for a step's saddles with the learned potential PET-MAD (87 atoms): 557 s on 16 vCPUs (Intel Xeon).", "rev-vdW-DF2 search for a saddle and its ends in our DFT code, with the learned potential PET-MAD choosing the steps (87 atoms): 1,258 s on 16 vCPUs (AMD EPYC).", "rev-vdW-DF2 relaxation of a slab in our DFT code (84 atoms): 71 s on 16 vCPUs (Intel Xeon).", "rev-vdW-DF2 single point on a slab in our DFT code, with a search for lower electronic states, 3 runs (84 to 87 atoms): 55 to 1,062 s each on 16 vCPUs (AMD EPYC, Intel Xeon).", "r²SCAN+rVV10 single point on a slab in our DFT code, with a search for lower electronic states, 2 runs (84 to 87 atoms): 160 to 183 s each on 16 vCPUs (AMD EPYC).", "optB88-vdW single point on a slab in our DFT code, with a search for lower electronic states, 2 runs (84 to 87 atoms): 81 to 106 s each on 16 vCPUs (Intel Xeon).", "RPBE single point on a slab in our DFT code, with a search for lower electronic states, 2 runs (84 to 87 atoms): 168 to 232 s each on 16 vCPUs (Intel Xeon).", "searches for saddles and their ends with a learned potential, and not DFT (87 atoms): 18 s on one shared H100.", "rev-vdW-DF2 force constants of an adsorbate by finite differences in our DFT code (87 atoms): 387 s on 16 vCPUs (AMD EPYC)."]}